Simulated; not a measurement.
{"formula": "Hf2Rh5Sn", "space_group": "Pbam", "property": "orbital make-up of the electronic states", "method": {"name": "r²SCAN, with Löwdin's projections of the states", "program": "our DFT code", "known_error": "In our tests on 61 crystals, our DFT code and VASP agreed within 0.05 eV on a centre and 1 point on a share nine times in ten, but another choice of orbitals often changes a share by 10 to 60% of itself, and typically moves a centre by 0.1 eV, or by 0.3 for an early metal's d and 0.7 for a metal's p."}, "notes": ["Our DFT code projects the states on free atoms' orbitals, made orthogonal by Löwdin's method, and our own script averages over energy, so counts and shares are approximate.", "A shell's centre is the mean energy of the middle 80% of its filled states, over all its element's atoms, and its marks are the means around their 10% and 90% points. Its count includes its share of the bonds, so a formally empty shell has one too.", "Energies are from the Fermi level, and states are counted down to −12 eV, or −17 for Hf 5d, Sn 5s and Sn 5p. A shell may have gaps between its marks, so its centre is a mean and needn't be a level. Weight in a distant band can pull a mark far out, and the centre too.", "Densities of states are of both spins, and are converged to about 5%, except beside narrow peaks and in dips. Those at the Fermi level are averaged over about 0.1 eV, so beside a steep edge they take in its tail.", "The rest of the states lies in shells that aren't named, such as most elements' outer s, or in no orbital, as between the atoms. Most metals' empty p shells aren't projected on, so their neighbours' counts and shares take in part of that weight.", "These states are calculated without spin–orbit coupling, which would split Hf 5d and Sn 5p."], "values": {"filled_shells": {"Hf 5d": {"electrons_per_atom": 2.8, "centre_eV": -3.16, "lower_mark_eV": -5.2, "upper_mark_eV": -1.0}, "Rh 4d": {"electrons_per_atom": 8.3, "centre_eV": -2.65, "lower_mark_eV": -4.6, "upper_mark_eV": -0.9}, "Sn 5s": {"electrons_per_atom": 1.2, "centre_eV": -8.75, "lower_mark_eV": -9.6, "upper_mark_eV": -4.1}, "Sn 5p": {"electrons_per_atom": 2.7, "centre_eV": -3.98, "lower_mark_eV": -6.0, "upper_mark_eV": -1.1}}, "states_at_the_fermi_level_per_eV_per_atom": 0.43, "mean_states_per_eV_per_atom_in_ranges_from_the_fermi_level": {"−1.5 to 0 eV": 0.95, "−0.3 to 0 eV": 0.48, "0 to 0.3 eV": 0.34, "0 to 1.5 eV": 0.29}, "shares_at_the_fermi_level_percent": {"Rh 4d": 82, "Hf 5d": 7, "Sn 5p": 4, "the rest": 6}, "states_at_the_fermi_level_per_eV_per_atom_of_its_element": {"Hf 5d": 0.13, "Rh 4d": 0.57, "Sn 5s": 0.014, "Sn 5p": 0.12}}, "structure": {"cell": {"a": 5.579, "b": 11.016, "c": 4.112}, "sites": [["Hf", "4g", 0.1825, 0.1416, 0], ["Rh", "2b", 0, 0, 0.5], ["Rh", "4g", 0.2041, 0.3854, 0], ["Rh", "4h", 0.0602, 0.7477, 0.5], ["Sn", "2d", 0, 0.5, 0.5]], "relaxed_in": "r²SCAN", "starting_structure": "a calculated one from the Alexandria database"}, "ground_state": {"method": "r²SCAN", "program": "our DFT code", "energy_above_hull_meV_per_atom": 0, "magnetic_order": "none"}, "notes_on_the_results": {"notes": ["Within 1.5 eV of the Fermi level the density of states, per eV and atom and averaged over about 0.1 eV, is highest (1.42) at −1.15 eV. Within 1.5 eV of the Fermi level it is lowest (0.040) at +0.65 eV."]}, "run_times": {"this_property": ["Our DFT code, r²SCAN single point with density of states (16 atoms, 252 k-points, 1,152-point k-mesh for the density of states): 56 s on 16 vCPUs (AMD EPYC)."]}}